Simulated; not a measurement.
{"formula": "Pt3In", "space_group": "Pm-3m", "property": "phonon spectrum", "method": {"name": "harmonic phonons by finite displacements in r²SCAN", "program": "The DFT code for the forces and phonopy 4.13 for the interpolation, with our own scripts for the force constants and sums", "known_error": "In our tests on crystals that r²SCAN makes metals without moments, the entropy at 298 K was typically 2% from the measured one and at worst 13% too low (13 crystals), the highest optical frequency at Γ, without any longitudinal shift, typically 4% and at worst 14% (14), and the zone's boundary wasn't tested."}, "notes": ["The force constants are from frozen waves at 5 distinct wavevectors, on a superlattice that is at least 11 Å across.", "The electrons are smeared by 0.15 eV, which weakens any anomaly that comes from the Fermi surface.", "The sums over the modes are given whether or not the crystal survives to each temperature, and leave out anharmonicity, thermal expansion and the electrons' part.", "The k-points can move a metal's low modes far: in our tests a denser mesh raised one by half in one metal, and made a large imaginary one real in another.", "An instability that the Fermi surface causes between the calculated wavevectors could be missed, as could a weak one to a uniform strain.", "The Debye temperature is that of a Debye spectrum with the same mean frequency, and can lie far from the usual one, which rests on the sound waves.", "The dispersion's lines are in the reciprocal axes of the conventional cell, and run from Γ up to the wave that doubles the primitive cell. A point with * is interpolated, which is least sure for the lowest branches, and can make a real mode imaginary.", "The values leave out spin–orbit coupling."], "caution": "The crystal's structure or ground state is in some doubt; see the notes after the results.", "structure": {"cell": {"a": 4.014}, "sites": [["Pt", "3c", 0, 0.5, 0.5], ["In", "1a", 0, 0, 0]], "relaxed_in": "r²SCAN", "starting_structure": "a measured one from the Crystallography Open Database"}, "values": {"has_imaginary_modes": false, "highest_frequency_cm-1": 187, "optical_frequencies_at_gamma_cm-1": [99, 99, 99, 114, 114, 114, 182, 182, 182], "frequencies_at_zone_boundary_cm-1": {"R": [62, 62, 62, 75, 75, 75, 88, 88, 176, 187, 187, 187], "X": [68, 68, 77, 77, 93, 116, 119, 147, 147, 152, 152, 165], "M": [68, 70, 70, 87, 94, 94, 116, 142, 147, 151, 168, 168]}, "dispersion_cm-1": {"(ζ, 0, 0)": {"ζ = 0": [0, 0, 0, 99, 99, 99, 114, 114, 114, 182, 182, 182], "ζ = 1/8*": [20, 20, 38, 98, 98, 98, 116, 116, 116, 179, 179, 180], "ζ = 1/4*": [39, 39, 73, 95, 95, 96, 122, 124, 124, 173, 173, 175], "ζ = 3/8*": [56, 56, 86, 86, 94, 100, 125, 136, 136, 163, 163, 168], "ζ = 1/2": [68, 68, 77, 77, 93, 116, 119, 147, 147, 152, 152, 165]}, "(ζ, ζ, 0)": {"ζ = 0": [0, 0, 0, 99, 99, 99, 114, 114, 114, 182, 182, 182], "ζ = 1/8*": [23, 28, 56, 95, 99, 100, 113, 117, 123, 177, 177, 179], "ζ = 1/4*": [43, 54, 86, 89, 99, 108, 108, 123, 143, 164, 166, 173], "ζ = 3/8*": [59, 75, 78, 80, 96, 97, 125, 136, 147, 152, 164, 169], "ζ = 1/2": [68, 70, 70, 87, 94, 94, 116, 142, 147, 151, 168, 168]}, "(ζ, ζ, ζ)": {"ζ = 0": [0, 0, 0, 99, 99, 99, 114, 114, 114, 182, 182, 182], "ζ = 1/8*": [29, 29, 68, 93, 100, 100, 116, 116, 127, 174, 177, 177], "ζ = 1/4": [52, 52, 79, 94, 94, 108, 113, 113, 151, 164, 172, 172], "ζ = 3/8*": [65, 65, 67, 81, 81, 93, 95, 95, 169, 178, 181, 181], "ζ = 1/2": [62, 62, 62, 75, 75, 75, 88, 88, 176, 187, 187, 187]}}, "density_of_states": {"bin_width_cm-1": 10, "percent_of_modes": [0, 0, 0, 1, 2, 4, 9, 8, 11, 12, 5, 7, 6, 3, 3, 7, 11, 10, 1]}, "mean_frequency_cm-1": 113, "mean_frequency_by_element_cm-1": {"Pt": 105, "In": 138}, "debye_temperature_of_the_mean_frequency_K": 218, "widest_gap_cm-1": 0, "zero_point_energy_meV_per_atom": 21.1, "vibrational_free_energy_meV_per_atom": {"50 K": 20, "100 K": 14, "200 K": -13, "298 K": -51, "600 K": -213, "1000 K": -487}, "vibrational_entropy_J_per_K_mol_atoms": {"50 K": 6.3, "100 K": 17.4, "200 K": 32.6, "298 K": 42.2, "600 K": 59.3, "1000 K": 72.0}, "isochoric_heat_capacity_J_per_K_mol_atoms": {"50 K": 11.7, "100 K": 19.8, "200 K": 23.5, "298 K": 24.3, "600 K": 24.8, "1000 K": 24.9}, "isochoric_specific_heat_at_298_K_J_per_g_K": 0.139, "mean_on_site_force_constant_N_per_m": {"Pt": 144, "In": 139}, "rms_displacement_along_one_axis_at_298_K_Å": {"Pt": 0.075, "In": 0.075}, "rms_displacement_along_one_axis_at_0_K_Å": {"Pt": 0.031, "In": 0.035}}, "measured": ["Measured: Debye temperature 272 K (Cu3Au type, calorimetric, extrapolated to 0 K)."], "ground_state": {"method": "r²SCAN", "program": "dft", "energy_above_hull_meV_per_atom": 0, "magnetic_order": "none"}, "notes_on_the_results": {"notes": ["The zone's boundary is listed only where a wave doubles the cell. The softest mode there has 100% of its kinetic energy on Pt. Pt moves furthest.", "The spectrum has no gap wider than 6 cm⁻¹.", "The remaining notes are on the crystal's structure and ground state.", "Learned potentials relaxed some other structures of this formula and put them higher, and DFT didn't calculate them, so one may still be lower."]}, "run_times": {"this_property": ["r²SCAN single point (4 atoms, 2,000 k-points): 3 s on 4 vCPUs (AMD EPYC).", "r²SCAN single point, 8 runs: from 11 s (4 atoms, 2,000 k-points) to 2.3 min (16 atoms, 500 k-points) on 16 vCPUs, summing to 6.4 min.", "phonopy, phonon spectrum and thermal properties from given force constants (4 atoms): 1 s on 4 vCPUs (Intel Xeon).", "phonopy, phonon density of states from given force constants (4 atoms): 1 s on 4 vCPUs (Intel Xeon).", "phonopy, phonon dispersion from given force constants (4 atoms): 1 s on 4 vCPUs (Intel Xeon).", "Together these used 1.7 vCPU-hours."]}}